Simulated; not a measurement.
{"formula": "TaZnAl", "space_group": "Amm2", "property": "optical response and colour of a metal", "method": {"name": "r²SCAN", "program": "dft", "known_error": "In our tests on 21 metals, its reflectance near 633 nm missed the measured one by 4 percentage points in the median, but by 19 to 28 in copper, TiN and AuAl₂, and in an earlier test by 38 in VN."}, "notes": ["The spectrum is that of independent particles, without local fields or spin–orbit coupling. The free electrons' damping isn't calculated, but taken as 0.1 eV. The transitions between bands are smeared by 0.1 eV, and their lifetimes, which would smooth peaks and dips, are left out.", "A reflectance is a flat surface's at normal incidence, and the colour is that of its mirror reflection in daylight. They and ε are means over polarisations. The film is free-standing and has that mean ε, and the sunlight is AM1.5G. The sphere is far smaller than the wavelength, and a value for a range is a mean over photon energy.", "The lowest plasmon is taken as the first energy at which ε₁ rises through zero with an ε₂ under 2, or under 5 if that zero is sharp. The strongest peak of energy loss can lie far higher. Over 8 eV ε₁ often grazes zero, so the plasmon can be many eV wide, and another zero could have counted. Its energy hasn't been tested against measurement."], "values": {"unscreened_plasma_energy_of_free_electrons_eV": 2.8, "least_unscreened_plasma_energy_over_polarisations_eV": 2.53, "polarisation_of_plasmon_and_onset": "along a", "lowest_plasmon_eV": 18.15, "interband_onset_eV": null, "reflectance_percent": {"450 nm": 51, "550 nm": 52, "633 nm": 54, "650 nm": 54}, "permittivity_at_633_nm": {"ε1": 4.3, "ε2": 24}, "interband_ε2": {"0.5 eV": 48, "0.75 eV": 40, "1 eV": 37, "1.25 eV": 31, "1.5 eV": 28, "2 eV": 24, "3 eV": 16, "5 eV": 11}, "colour_CIELAB": {"L*": 78, "a*": 0, "b*": 2, "C*": 2}, "sunlight_absorbed_by_an_opaque_piece_percent": 45, "daylight_through_a_10_nm_film_percent": 20, "width_of_hyperbolic_range_eV": 0.0, "absorption_of_a_small_sphere_in_water_um2_per_um3": {"400 to 700 nm": 12, "700 to 1350 nm": 4.2}, "mean_interband_ε2_from_800_to_2500_nm": 36}, "structure": {"cell": {"a": 8.276, "b": 5.037, "c": 8.605}, "sites": [["Ta", "4c", 0.1906, 0, 0], ["Ta", "4c", 0.3149, 0, 0.3284], ["Zn", "2a", 0, 0, 0.4919], ["Zn", "2b", 0.5, 0, 0.8295], ["Zn", "4d", 0, 0.2402, 0.2515], ["Al", "4c", 0.2424, 0, 0.6661], ["Al", "4e", 0.5, 0.2433, 0.0737]], "relaxed_in": "r²SCAN", "starting_structure": "a calculated one from the Materials Project"}, "ground_state": {"method": "r²SCAN", "program": "dft", "energy_above_hull_meV_per_atom": 16, "magnetic_order": "none"}, "notes_on_the_results": {"notes": ["The free electrons' plasma energy is 2.80 eV (3.2 along a, 2.5 along b and 2.6 along c). The plasmon is given for light polarised along a, where the crystal conducts best. That polarisation's ε₁ first rises through zero at 0.61 eV, but with an ε₂ of 52 that is too damped to count as a plasmon. The lowest zero that is sharp, or has little loss, is the plasmon at 18.15 eV.", "For light polarised along a, the ε₂ of the transitions between bands is already over 1 at 0.3 eV, the lowest energy that is looked at, so no onset is given. A clear window, in which it stays under 1 just above the plasmon, is looked for only where the plasmon lies under 5 eV.", "At 633 nm, depending on the polarisation, it reflects 55% along a, 52% along b and 55% along c, a contrast of 3 points.", "The absorption of a small sphere of it in water has no strong, clear peak between 0.5 and 5 eV, but rises to 42 μm² per μm³ by 5 eV. The sphere's plasmon needs ε₁ near −3.5 and a small ε₂.", "From 4.57 eV to 5.28 eV, ε₁ is negative for one polarisation and positive for another, and that is the widest of several such stretches. But to count as hyperbolic it has to be larger in size than ε₂ in both, and no such range is 0.05 eV wide. Within that stretch it comes nearest at 5.16 eV, where ε is 1.1 + 11i along a, −0.43 + 11i along b and 0.35 + 12i along c.", "The remaining notes are on the crystal's structure and ground state.", "The crystal lies 16 meV per atom above another structure of this formula, one from our own calculations in space group Cmcm."]}, "run_times": {"this_property": ["r²SCAN single point with independent-particle optics (12 atoms, 384 k-points, 75 empty bands): 71 min on 4 vCPUs (AMD EPYC)."]}}